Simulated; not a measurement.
{"formula": "SrClF", "space_group": "P4/nmm", "property": "band gap", "method": {"name": "HSE06, without phonons or spin–orbit coupling, but for the values that name the coupling", "program": "dft"}, "values": {"band_gap_eV": 7.36, "gap_type": "direct", "valence_top_at": "Γ", "conduction_bottom_at": "Γ", "least_direct_gap_eV": 7.36, "band_gap_with_spin_orbit_eV": 7.32}, "structure": {"origin_choice": 2, "cell": {"a": 4.124, "c": 6.98}, "sites": [["Sr", "2c", 0.25, 0.25, 0.2002], ["Cl", "2c", 0.25, 0.25, 0.6453], ["F", "2a", 0.75, 0.25, 0]], "relaxed_in": "r²SCAN", "starting_structure": "a measured one from the Crystallography Open Database"}, "ground_state": {"method": "r²SCAN", "program": "dft", "energy_above_hull_meV_per_atom": 0, "band_gap_eV": 6.51, "magnetic_order": "none"}, "notes_on_the_results": {"notes": ["The gap with spin–orbit coupling is HSE06's, less the 0.04 eV that the coupling takes from the gap in r²SCAN on this structure."], "on_the_method": {"known_error": "In our tests on 19 halides to which it gave over 6 eV, HSE06 was 2 eV narrower than the measured gap on average."}}, "run_times": {"this_property": ["HSE06 single point with band energies (6 atoms, 75 k-points, bands at 5 k-points): 11 s on 16 vCPUs (AMD EPYC).", "r²SCAN+SOC single point with band energies (6 atoms, 72 k-points, with a search for the band edges over many further k-points): 7 s on 16 vCPUs (AMD EPYC).", "Together these used 4.8 vCPU-minutes.", "Of these, the runs added for a study of the band edges with spin–orbit coupling (methods run: r²SCAN+SOC) used 1.9 vCPU-minutes.", "A calculation may also rest on runs that weren't added for it."]}}